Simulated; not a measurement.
{"formula": "SrIn4", "space_group": "I4/mmm", "property": "dilute substitutional solute", "of": {"solute": "Sn"}, "method": {"name": "r²SCAN supercell, relaxed in a fixed cell and corrected for its strain", "program": "dft", "known_error": "In pure non-magnetic metals, plain r²SCAN missed 22 measured heats of solution by 0.13 eV on average and up to 0.5, 32 changes of volume by 0.6 Å³ and up to 3.8, with transition metals' the worst, and 18 bindings with a vacancy by 0.07 eV and up to 0.2, and all three heats at saturation were 0.3 to 0.7 eV too high; no compound was checked."}, "notes": ["One atom of Sn took the place of one of In or Sr in a supercell of 50 atoms that repeats every 11.0 Å, and the atoms were relaxed in the fixed cell. Each of three unlike sites was calculated.", "An element's sites are numbered in the order in which the structure lists them."], "caution": "Some of these results are doubtful; see the notes after them.", "structure": {"cell": {"a": 4.905, "c": 12.128}, "sites": [["Sr", "2a", 0, 0, 0], ["In", "4d", 0, 0.5, 0.25], ["In", "4e", 0, 0, 0.3856]], "relaxed_in": "r²SCAN", "starting_structure": "a calculated one from the Materials Project"}, "values": {"replaces": "In", "site": ["In", "4e", 0, 0, 0.3856], "heat_of_solution_from_its_element_eV": 0.26, "chemical_potential_of_the_replaced_atom_for_that_heat_from_its_element_eV": -0.09, "heat_of_solution_at_saturation_eV": 0.3, "change_of_volume_Å3_per_solute_atom": 5.7}, "ground_state": {"method": "r²SCAN", "program": "dft", "energy_above_hull_meV_per_atom": 0, "magnetic_order": "none"}, "notes_on_the_results": {"notes": ["Its heat of solution on In2 is 0.26 eV, counted from grey Sn (space group Fd-3m). That is for the growth of the host that favours the solute most, with a chemical potential, counted from the element at 0 K, of −0.09 eV for In, in equilibrium with solid SrIn₂ from the Materials Project. The heat would be 0.27 eV on In1 and 0.84 eV on Sr, in the growth that favours each. So those differences needn't be site preferences. The Sn prefers the site of In2 to that of Sr by 0.84 eV where the host is grown poorest in In, and the site of In2 to that of Sr by 0.52 eV where it is poorest in Sr. At saturation the heat on In2 is 0.30 eV, with chemical potentials, counted from the elements at 0 K, of 0.00 eV for Sn and −0.05 eV for In, in equilibrium with elemental Sn and solid SrInSn (structure by analogy). That heat depends on how stable solid SrInSn really is, for which only a predicted structure was used. The higher the heat at saturation, the less dissolves. r²SCAN puts grey tin about 0.1 eV too low beside the metal, which raises a heat that is counted from it.", "With the Sn on In2, relaxing moves the nearest atoms: 5 In by between 0.06 Å inwards and 0.15 Å outwards. The Sn ends 0.14 Å off the site, and as nearest neighbours has 5 In at 2.84 to 3.01 Å. By the cell's stress and the host's bulk modulus, each atom of Sn would swell the crystal by 5.7 Å³, or 19% of a mean atom's volume. The solute is set against the supercell relaxed without it, which lies 0.04 eV under the undistorted crystal. This state has no moments, and no run started with one on the solute.", "On In1 the Sn would change the volume by +5.0 Å³, and has 8 In at 2.98 to 3.65 Å. On Sr it would change the volume by +5.0 Å³, ends 1.07 Å off the site, and has 6 In at 3.15 to 3.57 Å.", "No site between the atoms was calculated. Each cell was relaxed again after the Sn had been pushed 0.3 Å off its place, so that no symmetry could hold it. That lowered the cell's energy by 0.24 eV for the lone Sn on Sr, and the results above are for that form. A lower form may still have been missed. Zero-point motion and the entropy of vibrations are left out."]}, "run_times": {"this_property": ["Choice of a supercell: 3 s on 16 vCPUs (AMD EPYC).", "r²SCAN single point, 11 runs: from 22 s (5 atoms, 1,200 k-points) to 6.5 min (50 atoms, 120 k-points) on 16 vCPUs, summing to 41 min.", "r²SCAN relaxation in a fixed cell, 10 runs (50 atoms, 12 k-points): from 37 s (5 steps) to 88 s (7 steps) on 16 vCPUs (AMD EPYC), summing to 10 min.", "Together these used 14 vCPU-hours.", "Its runs, timed or not, include those on the perfect crystal, but not any shared ones behind its elements' energies and its competing phases."]}}